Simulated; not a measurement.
{"material": "Pm-3m YAg(100) on P6₃/mmc Ru(10-11)", "family": "joints between two conductors", "design": {"substrate": "Ru", "film": "YAg", "fit": 1}, "method": "One abrupt interface between two stoichiometric slabs in vacuum, at 0 K, with the film strained to the substrate. Indices are on the axes of each space group's standard setting. Each crystal was relaxed beforehand in r²SCAN+rVV10 in VASP. The learned potential PET-MAD ranked its faces and endings, and with D3 chose the arrangement, and but for magnetic metals and some other magnets set the film's thinning and inner displacements and each slab's far face, which DFT holds as they are. r²SCAN+rVV10 in our DFT code (PAW, 480 eV, dipole correction) relaxed up to 6 Å on each side of the interface, and the same atoms of each slab alone, for up to three pairs of endings. The values are those of the pair with the highest work of separation less the cost of its two cuts, which is the potential's less what the bare slabs gain in DFT.", "check_against_measurements": {"summary": "The works were compared with published values for 30 pairs. The 6 pairs of solid elements, whose values rest on estimated surface energies, were 0.27 J/m² off (root mean square), but the 24 of a metal on a carbide, nitride or boride, mostly measured as liquid drops and then raised by 28% (the median by which the solid metals' calculated surface energies exceed their liquids' measured surface tensions), were 1.3 J/m² too high on average, and their differences hardly beat predicting none (1.15 against 1.26 J/m²). The work functions of 41 faces, nearly all of elements, were 0.31 eV off, and 0.11 eV too low on average. Works between other compounds, and the distance, are unchecked. About a fifth of the library was added after this comparison: most of its magnets, ordered alloys and semimetals, every crystal of over 24 atoms, and those with Pr, Nd or a noble gas.", "properties": {"work of separation": {"bar": "missed, with an error in a change of 1.18 J/m², against a bar of 0.45 and 1.44 for predicting no change", "least_change_taken_as_resolved": "1.45 J/m²"}, "contact potential": {"bar": "missed, with an error in a change of 0.41 eV, against a bar of 0.30 and 0.82 for predicting no change", "least_change_taken_as_resolved": "0.45 eV"}}}, "warnings": ["Nothing tests whether the two crystals would react, or whether this interface could be grown. Other faces, endings or oxygen contents can give very different values."], "substrate": {"formula": "Ru", "space_group": "P6_3/mmc", "lattice_lengths_A": [2.699, 2.699, 4.267], "face": "(10-11)", "cells_in_the_ending": 1, "outer_planes_before_relaxing": "Ru, Ru at 0.3 Å, Ru at 2.1 Å, Ru at 2.4 Å", "bare_work_function_eV": 5.05}, "film": {"formula": "YAg", "space_group": "Pm-3m", "lattice_lengths_A": [3.61, 3.61, 3.61], "face": "(100)", "cells_in_the_ending": 1, "outer_planes_before_relaxing": "Y, Ag at 1.8 Å", "note": "The lattice lengths are the unstrained crystal's, and the bare levels the strained film's.", "bare_work_function_eV": 3.33}, "fit": "3 cells of YAg(100) on 3 of Ru(10-11), with [011] along [2-1-1-3], in 39.4 Å² and 60 atoms; the film is strained by +3.2% and −2.4% in the plane and −0.4% along its normal", "values": {"work_of_separation_J_per_m2": 3.96, "shortest_distance_across_A": 2.62, "contact_potential_eV": -1.72}, "standard_errors": {}, "definitions": {"work_of_separation_J_per_m2": "The energy to part the interface into two relaxed slabs, with the film still strained.", "shortest_distance_across_A": "The shortest distance between an atom of the substrate and one of the film.", "contact_potential_eV": "The film's work function less the substrate's, on the bare faces that join."}, "search": ["the learned potential PET-MAD, with D3's dispersion, relaxed 32 placings of 2 pairs of endings, and has a work of separation of 4.16 J/m² for this one", "Ru ends, before relaxing and in one cell of its face, in Ru, Ru at 0.3 Å, Ru at 2.1 Å, Ru at 2.4 Å", "YAg ends, before relaxing and in one cell of its face, in Y, Ag at 1.8 Å"], "other_endings": ["in the same DFT with YAg ending in Ag, Y at 1.8 Å, which ranks 0.83 J/m² behind: contact potential −1.01 eV and work of separation 3.12 J/m² (its joined cell's furthest atom, of Ag, moved 0.63 Å)"], "bonding": "shortest distance across 2.62 Å (Y–Ru, the film's atom first); contacts within 1.17 times their covalent radii and 0.7 Å of both atoms' shortest: Y–Ru 25.4 per nm² at 2.62–3.34 Å", "structure": {"cell_A": [[1.35, 4.865, 0.0], [-8.097, 0.0, 0.0], [0.0, 0.0, 38.4]], "symbols": "Ru Ru Ru Ru Ru Ru Ru Ru Ru Ru Ru Ru Ru Ru Ru Ru Ru Ru Ru Ru Ru Ru Ru Ru Ru Ru Ru Ru Ru Ru Ru Ru Ru Ru Ru Ru Ag Y Ag Y Ag Y Ag Y Ag Y Ag Y Ag Y Ag Y Ag Y Ag Y Ag Y Ag Y", "substrate_atoms": 36, "positions_from_the_learned_potential_A": [[-5.4, 4.69, 6.65], [-4.05, 2.47, 6.93], [-5.4, 0.92, 8.6], [-5.4, 3.54, 8.91], [-4.05, 2.06, 10.66], [-4.05, 4.68, 10.99], [-5.39, 3.17, 12.7], [-4.05, 0.93, 13.03], [-4.04, 4.31, 14.75], [-5.38, 2.03, 15.11], [-4.01, 0.5, 16.85], [-4.09, 3.15, 17.13], [-2.7, 4.69, 6.65], [-1.35, 2.47, 6.93], [-2.7, 0.92, 8.6], [-2.7, 3.54, 8.91], [-1.35, 2.06, 10.66], [-1.35, 4.68, 10.99], [-2.7, 3.17, 12.69], [-1.35, 0.93, 13.01], [-1.35, 4.33, 14.72], [-2.71, 2.09, 15.13], [-1.33, 0.56, 16.77], [-1.27, 3.18, 17.03], [-0.0, 4.69, 6.65], [-6.75, 2.47, 6.93], [-0.0, 0.92, 8.6], [-0.0, 3.54, 8.91], [-6.75, 2.06, 10.66], [-6.75, 4.68, 10.99], [-0.0, 3.19, 12.69], [-6.74, 0.92, 13.03], [-6.75, 4.29, 14.72], [-0.0, 2.04, 15.04], [-6.8, 0.47, 16.76], [-6.75, 3.08, 17.05], [0.02, 1.85, 31.75], [0.69, 4.27, 30.05], [0.02, 1.85, 28.24], [0.69, 4.28, 26.46], [0.02, 1.84, 24.66], [0.69, 4.29, 22.88], [0.08, 1.86, 21.15], [0.67, 4.34, 19.29], [-4.93, 3.47, 31.75], [-5.61, 1.03, 30.05], [-4.93, 3.47, 28.24], [-5.61, 1.03, 26.46], [-4.93, 3.46, 24.66], [-5.61, 1.04, 22.86], [-4.93, 3.5, 21.12], [-5.59, 1.1, 19.11], [-3.13, 0.22, 31.75], [-2.46, 2.65, 30.05], [-3.13, 0.22, 28.24], [-2.46, 2.65, 26.46], [-3.13, 0.22, 24.66], [-2.46, 2.64, 22.87], [-3.2, 0.17, 21.16], [-2.49, 2.52, 19.26]], "relaxed_positions_A": [[-5.4, 4.69, 6.65], [-4.05, 2.47, 6.93], [-5.4, 0.92, 8.6], [-5.4, 3.54, 8.91], [-4.05, 2.06, 10.66], [-4.05, 4.68, 10.99], [-5.39, 3.18, 12.7], [-4.06, 0.93, 13.04], [-4.04, 4.32, 14.76], [-5.39, 2.03, 15.11], [-4.03, 0.52, 16.84], [-4.1, 3.18, 17.13], [-2.7, 4.69, 6.65], [-1.35, 2.47, 6.93], [-2.7, 0.92, 8.6], [-2.7, 3.54, 8.91], [-1.35, 2.06, 10.66], [-1.35, 4.68, 10.99], [-2.7, 3.18, 12.69], [-1.35, 0.93, 13.02], [-1.36, 4.34, 14.74], [-2.72, 2.08, 15.12], [-1.35, 0.59, 16.76], [-1.28, 3.2, 17.03], [-0.0, 4.69, 6.65], [-6.75, 2.47, 6.93], [-0.0, 0.92, 8.6], [-0.0, 3.54, 8.91], [-6.75, 2.06, 10.66], [-6.75, 4.68, 10.99], [0.0, 3.19, 12.69], [-6.75, 0.93, 13.03], [-6.75, 4.31, 14.74], [-0.0, 2.05, 15.06], [-6.78, 0.51, 16.76], [-6.77, 3.12, 17.04], [0.02, 1.89, 31.76], [0.7, 4.31, 30.07], [0.02, 1.88, 28.25], [0.7, 4.32, 26.47], [0.02, 1.88, 24.67], [0.71, 4.33, 22.87], [0.05, 1.92, 21.2], [0.72, 4.4, 19.29], [-4.92, 3.51, 31.76], [-5.6, 1.07, 30.07], [-4.92, 3.51, 28.25], [-5.6, 1.07, 26.47], [-4.93, 3.5, 24.67], [-5.6, 1.08, 22.85], [-4.91, 3.53, 21.13], [-5.57, 1.12, 19.14], [-3.12, 0.26, 31.76], [-2.45, 2.69, 30.07], [-3.12, 0.26, 28.25], [-2.45, 2.69, 26.47], [-3.13, 0.26, 24.67], [-2.45, 2.68, 22.87], [-3.17, 0.22, 21.2], [-2.48, 2.6, 19.29]], "largest_force_eV_per_A": 0.03}, "run_times": ["structure search with the learned potential PET-MAD and D3 (60 atoms): 100 s on 16 vCPUs (AMD EPYC).", "r²SCAN+rVV10 relaxation of a slab in our DFT code, 5 runs (24 to 60 atoms): 19 to 178 s each on 16 vCPUs (AMD EPYC, Intel Xeon).", "r²SCAN+rVV10 single point of a slab in our DFT code, 5 runs (24 to 60 atoms): 13 to 199 s each on 16 vCPUs (AMD EPYC, Intel Xeon)."]}